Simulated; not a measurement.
{"formula": "Ga3BN4", "space_group": "Cm", "property": "vacancy", "of": {"defect": "Ga vacancy", "charge": 0}, "method": {"name": "r²SCAN supercell, relaxed in a fixed cell", "program": "dft", "known_error": "In 25 pure metals the vacancy's energy was 0.3 eV from the measured one on average and up to 1.1 eV off, and five vacancies other than O's in compounds with a gap were 0.2 to 1.1 eV too low; no alloy or metallic compound was checked, and of magnetic compounds only two oxides, whose O vacancies were 0.3 and 0.9 eV too high."}, "notes": ["Those differ slightly, which adds to the error of any difference between the runs, and can by itself fail a check.", "Only the neutral defect was calculated, though in a crystal with a gap a charged one may cost less.", "An element's sites are numbered in the order in which the structure lists them.", "The remaining notes are on the crystal's structure and ground state.", "The gap in r²SCAN is typically 20 to 30% too narrow, by our tests."], "caution": "The crystal's structure or ground state is in some doubt; see the notes after the results.", "values": {"formation_energy_with_its_atom_put_in_its_element_eV": null, "element_as": null, "change_of_net_moment_muB": null}, "structure": {"cell": {"a": 11.122, "b": 3.045, "c": 5.264, "beta": 117}, "sites": [["Ga", "2a", 0, 0, 0], ["Ga", "2a", 0.2404, 0, 0.5795], ["Ga", "2a", 0.4822, 0, 0.4809], ["B", "2a", 0.7351, 0, 0.0501], ["N", "2a", 0.0517, 0, 0.3894], ["N", "2a", 0.2871, 0, 0.256], ["N", "2a", 0.5748, 0, 0.8993], ["N", "2a", 0.8011, 0, 0.8373]], "relaxed_in": "r²SCAN", "starting_structure": "an ordered model of a disordered alloy, made by putting other elements into a structure from the Materials Project or the Crystallography Open Database and relaxing it with the learned potential PET-OMat"}, "ground_state": {"method": "r²SCAN", "program": "dft", "energy_above_hull_meV_per_atom": 271, "magnetic_order": "none"}, "notes_on_the_results": {"notes": ["Its energy isn't settled. Of the 47 atoms over 5.0 Å away, it moves 1 by more than the 0.5 Å that is allowed. The largest such move is B's 0.52 Å, so the supercell may be too small for it, or the crystal unstable. The crystal itself has a lower form, into which the defect lets it relax. With the atom put back, the supercell of 96 atoms relaxes to 12 meV per atom under the crystal, or 1.19 eV in all. There N has moved furthest, by 0.44 Å, and to within 0.1 Å the space group is Cc. In a supercell of 96 atoms that repeats every 10.5 Å, the calculation gave 4.57 eV for the vacancy on Ga2, against α-Ga (space group Cmce). The vacancy is set against the supercell relaxed without it, which lies 1.19 eV under the undistorted crystal. The cell's net moment changed by 1.00 μB. A lone vacancy's energy in this crystal may be very different, so nothing here counts as a value. A learned potential (PET-OMat) finds the crystal itself ready to distort, as DFT does, so DFT started from the undistorted crystal. There was no general search for other minima, and one may be lower. 12 further starting structures for DFT had a new bond between two of the vacancy's anions. One of those gave the lowest form. Its lead over the other forms may include the crystal's own gain.", "The remaining notes are on the crystal's structure and ground state.", "Another structure of this formula, one from the Materials Project in space group P-43m, lies 45 meV per atom below the crystal."]}, "run_times": {"this_property": ["The learned potential PET-OMat, relaxations of a supercell with a vacancy (95 atoms, 3 defect positions): 2.2 min on 16 vCPUs (AMD EPYC).", "r²SCAN relaxation in a fixed cell, 31 runs (9 k-points): from 56 s (96 atoms, 7 steps) to 3.1 min (95 atoms, spin-polarised, 14 steps) on 16 vCPUs (AMD EPYC), summing to 53 min.", "r²SCAN single point, 45 runs: from 45 s (95 atoms, 9 k-points, spin-polarised) to 2.6 min (95 atoms, 3×3×3 k-mesh, spin-polarised) on 16 vCPUs (AMD EPYC), summing to 52 min.", "r²SCAN single point, 2 runs (8 atoms): 8 s (108 k-points) and 10 s (324 k-points) on 4 vCPUs (AMD EPYC).", "r²SCAN single point (95 atoms, 9 k-points, spin-polarised): 5.4 min on 16 vCPUs (AMD EPYC).", "Together these used 30 vCPU-hours.", "Its runs, timed or not, include those on the perfect crystal, but not any shared ones behind its element's energy."]}}